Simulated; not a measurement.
{"formula": "CdZn3Se4", "space_group": "P-43m", "property": "doping limits", "method": {"name": "r²SCAN supercells of the charged native defects, at one k-point, corrected for their size, and set against HSE06's band edges", "program": "VASP 6.6.1, with our DFT code for the band edges and the permittivity, and pydefect 0.10.1 for the correction", "known_error": "Where two crystals' limits differed by 0.75 eV or more, the one with the lower value had reached the higher measured carrier density in 26 of 26 p-type pairs, mostly against three oxides, and 36 of 47 n-type ones, and in wide gaps the limits can be too hopeful by 0.7 eV or more."}, "notes": ["The limits are from vacancies of Cd, Zn and Se; interstitial Cd, Zn and Se; the antisites Se on Cd, Se on Zn, Cd on Se and Zn on Se. Net charges are in brackets, with any spin. With its electrons paired, each is taken at its usual charges, or, if it has none, at growing charges of both signs, up to one that is too great for it, and beyond 4 only as far as its ions' full charges lead. Unpaired electrons are tried where one of those states has a level for them. A listed state needn't be the defect's stable one anywhere in the gap, and at a high charge may include carriers that the host traps beside it. The supercell has 48 atoms, and its images lie 10.0 Å apart. There, at one mean-value k-point, away from Γ, VASP relaxed 52 defect structures with PBEsol, and then, with r²SCAN, each defect's best at each charge that it held. A relaxation stops, often at its first step in the second functional, once it is predicted to gain under 4 meV more in the first or 8 meV in the second, and that gain is counted. One that runs out of steps may have up to 50 meV left. The size correction (after Kumagai and Oba) uses a static permittivity of 9.7.", "A limit is the Fermi level at which the first of these native defects costs nothing, and says nothing of whether a dopant dissolves or is shallow.", "The remaining notes are on the crystal's structure and ground state.", "The gap in r²SCAN is typically 20 to 30% too narrow, by our tests."], "caution": "The crystal's structure or ground state is in some doubt; see the notes after the results.", "structure": {"cell": {"a": 5.783}, "sites": [["Cd", "1a", 0, 0, 0], ["Zn", "3c", 0, 0.5, 0.5], ["Se", "4e", 0.2615, 0.2615, 0.2615]], "relaxed_in": "r²SCAN", "starting_structure": "a calculated one from the Materials Project"}, "values": {"host_band_gap_eV": 2.1, "p_type_limit_above_valence_band_eV": -0.33, "n_type_limit_below_conduction_band_eV": -0.37, "growth_for_these_limits": "the best for each doping"}, "ground_state": {"method": "r²SCAN", "program": "our DFT code", "energy_above_hull_meV_per_atom": 14, "magnetic_order": "none"}, "notes_on_the_results": {"notes": ["Aligned by the mean electrostatic potential, HSE06's valence-band top lies 0.32 eV below r²SCAN's, and its conduction-band bottom 0.21 eV above r²SCAN's, whose gap is 1.57 eV with the supercell's settings. The chemical potentials are bounded by the crystal's competing phases, calculated in our DFT code with r²SCAN at 0 K. Any lower form of its own formula is ignored. These energies put the crystal 14 meV per atom above its competing phases of other formulas, which is within the functional's error, so it is taken as level with them, which narrows the chemical potentials' range or fixes them.", "p-type limit: −0.33 eV, counted from the valence-band top into the gap, and so inside the band. Only with the Fermi level there would interstitial Zn (2+) cost nothing. This is with chemical potentials, counted from the elements at 0 K, of −1.53 eV for Cd, −1.70 eV for Zn and 0.00 eV for Se, in equilibrium with elemental Se, solid CdSe from the Materials Project and solid ZnSe from the Materials Project.", "In that growth, with the Fermi level at the valence-band top, the formation energies, in the order in which the donors would pin it, are 0.67 eV for interstitial Zn (2+), 0.72 eV for Se on Cd (2+), 0.92 eV for Se on Zn (2+), 1.01 eV for the Se vacancy (2+), 1.08 eV for interstitial Cd (2+), 3.43 eV for Zn on Se (4+), 3.69 eV for Cd on Se (4+), 1.03 eV for Se on Cd (+, spin 1/2), 3.20 eV for Cd on Se (3+, spin 1/2), 1.08 eV for Se on Zn (+, spin 1/2), 3.59 eV for Zn on Se (3+, spin 1/2), 2.70 eV for Cd on Se (2+), 3.39 eV for Zn on Se (2+), 3.02 eV for interstitial Cd (+, spin 1/2), 3.05 eV for interstitial Zn (+, spin 1/2), 3.47 eV for the Se vacancy (+, spin 1/2), 4.18 eV for Cd on Se (+, spin 1/2) and 4.58 eV for Zn on Se (+, spin 1/2). Where a defect costs more at a greater charge, by these energies it never takes that charge with the Fermi level in the gap. Interstitial Zn (2+) has 4 Se at 2.44 Å.", "n-type limit: −0.37 eV, counted from the conduction-band bottom into the gap, and so inside the band. Only with the Fermi level there would the Zn vacancy (2−) cost nothing. This is with chemical potentials, counted from the elements at 0 K, of 0.00 eV for Cd, −0.17 eV for Zn and −1.53 eV for Se, in equilibrium with elemental Cd, solid CdSe from the Materials Project and solid ZnSe from the Materials Project.", "In that growth, with the Fermi level at the conduction-band bottom, the formation energies, in the order in which the acceptors would pin it, are 0.73 eV for the Zn vacancy (2−), 0.75 eV for the Cd vacancy (2−), 2.18 eV for the Se vacancy (2−), 3.49 eV for the Se vacancy (3−, spin 1/2), 5.95 eV for Zn on Se (4−), 4.53 eV for Zn on Se (3−, spin 1/2), 6.16 eV for Cd on Se (4−), 3.16 eV for Zn on Se (2−), 4.76 eV for Cd on Se (3−, spin 1/2), 3.29 eV for Cd on Se (2−), 2.04 eV for the Zn vacancy (−, spin 1/2), 2.07 eV for the Cd vacancy (−, spin 1/2), 2.17 eV for the Se vacancy (−, spin 1/2), 4.67 eV for interstitial Se (2−), 2.76 eV for Zn on Se (−, spin 1/2), 2.78 eV for Cd on Se (−, spin 1/2) and 4.03 eV for interstitial Se (−, spin 1/2). Where a defect costs more at a greater charge, by these energies it never takes that charge with the Fermi level in the gap. Around the Zn vacancy (2−), its 4 nearest Se (at first 2.47 Å away) move about 0.1 Å inwards.", "Se on Cd (4+), Se on Cd (3+), Se on Zn (4+) and Se on Zn (3+) are left out, since each doesn't hold that charge here, and takes electrons from the valence band or from distant atoms. Whether a defect holds a charge was tested only in PBEsol or r²SCAN, so a state that is left out might be held with the Fermi level between r²SCAN's band edge and HSE06's. The p-type limit lies beyond r²SCAN's own band edge, so such a state could pin the Fermi level sooner.", "The remaining notes are on the crystal's structure and ground state.", "Learned potentials relaxed some other structures of this formula and put them higher, and DFT didn't calculate them, so one may still be lower."]}, "run_times": {"this_property": ["Our DFT code, r²SCAN single point (8 atoms, 54 k-points): 6 s on 4 vCPUs (Intel Xeon).", "Our DFT code, HSE06 single point (8 atoms, 54 k-points): 16 s on 16 vCPUs (Intel Xeon).", "Our DFT code, r²SCAN single point with band energies (8 atoms, 5×5×5 k-mesh, bands at 4 k-points): 6 s on 4 vCPUs (Intel Xeon).", "Our DFT code, r²SCAN DFPT Γ-point phonons, permittivity and Born charges with their ground state (8 atoms, 5×5×5 k-mesh, 7×7×7 k-mesh for the density and further k-points of its own for the field's response): 54 s on 16 vCPUs (Intel Xeon).", "pydefect, finite-size charge corrections, 87 runs: 2 to 5 s each on 4 vCPUs, summing to 3.8 min.", "Its runs, timed or not, include those on the perfect crystal, and any on an element, but not those behind its hull of competing phases."]}}